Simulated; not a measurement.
{"formula": "GdCuO3", "space_group": "Pnma", "property": "relaxed structure and formation energy", "method": {"name": "r²SCAN", "program": "dft", "known_error": "On oxides and halides in our tests, it missed measured formation enthalpies by 0.07 eV per atom and volumes by 1% on average. Its competing phases and elements may have used any of our builds. Put on one zero, their energies agreed within 0.13 meV per atom in nine of ten, but about one magnetic run in fifty ended in another state."}, "notes": ["The hull is built from a list of measured and predicted phases of these elements, in the same method. Most of those were relaxed by a learned potential and then loosely by DFT, which in a few left the potential's cell as it was.", "In our tests the cohesive energies of 22 transition metals missed by 0.4 eV per atom on average, and a compound carries its elements' errors in proportion.", "A label such as O1 counts that element's sites, in the structure's order.", "The formation energy is relative to ferromagnetic hcp Gd, fcc Cu and O₂ molecules.", "r²SCAN can choose the wrong magnetic order, or give one to a crystal that really has none."], "caution": "Some of these results are doubtful; see the notes after them.", "structure": {"cell": {"a": 6.292, "b": 7.027, "c": 5.253}, "sites": [["Gd", "4c", 0.1034, 0.25, 0.4747], ["Cu", "4a", 0, 0, 0], ["O", "4c", 0.4608, 0.25, 0.6132], ["O", "8d", 0.1554, 0.5476, 0.7113]], "relaxed_in": "r²SCAN", "before_relaxation": {"source": "a calculated one from the Open Quantum Materials Database", "space_group": "Pnma", "cell": {"a": 5.86, "b": 7.265, "c": 5.251}, "sites": [["Gd", "4c", 0.0909, 0.25, 0.4773], ["Cu", "4a", 0, 0, 0], ["O", "4c", 0.4737, 0.25, 0.6047], ["O", "8d", 0.1706, 0.5484, 0.7108]]}}, "values": {"formation_energy_eV_per_atom": -2.214, "energy_above_hull_meV_per_atom": 28, "cohesive_energy_eV_per_atom": 5.5, "band_gap_eV": 0.4, "gap_is_direct": false, "least_direct_gap_eV": 0.52, "density_g_per_cm3": 7.69, "volume_Å3_per_atom": 11.61, "magnetic_order": "antiferromagnetic", "kind_of_order_is_decided_in_this_method": false, "net_moment_μB_per_formula_unit": 0.0, "dimensions_of_bonding": 3, "is_polar": false, "nearest_neighbours_Å": {"Cu–O": 1.84, "Gd–O": 2.34}, "neighbours": {"Gd": "8 O at 2.34 to 2.50 Å [1 more O at 3.22 Å]", "Cu": "6 O (2 at 1.84, 2 at 1.87 and 2 at 2.46 Å)", "O1": "2 Cu at 1.87 Å (140° apart) and 2 Gd at 2.34 and 2.36 Å", "O2": "2 Cu at 1.84 and 2.46 Å and 3 Gd (1 at 2.37, 1 at 2.45 and 1 at 2.50 Å)"}, "shortest_distances_of_other_pairs_Å": {"Gd–Cu": 3.05, "Cu–Cu": 3.51, "Gd–Gd": 3.76}, "lowest_mixture_of_other_formulas": [{"formula": "GdCu2O4", "space_group": "C2/c", "share_of_atoms": 0.7, "formation_energy_eV_per_atom": -1.864, "structure_is_from": "the Materials Project"}, {"formula": "GdO2", "space_group": "C2/m", "share_of_atoms": 0.3, "formation_energy_eV_per_atom": -3.124, "structure_is_by_analogy": true}], "energy_above_that_mixture_meV_per_atom": 28}, "notes_on_the_results": {"notes": ["DFT reaches this structure both by itself and after a learned potential has taken the relaxation's first steps. No distortion of lower symmetry was looked for, except any that an order of spins or orbitals brings, so the crystal may be unstable against one.", "Through its 8 O, Gd shares faces with 2 Cu, edges with 4 Gd and 4 Cu, and corners with 6 Gd and 2 Cu. Through its 6 O, Cu shares faces with 2 Gd, edges with 4 Gd, and corners with 2 Gd and 6 Cu (Cu–O–Cu 140 to 145°).", "Learned potentials relaxed some other structures of this formula and put them higher, and DFT didn't calculate them, so one may still be lower. The nearest are in space groups R-3c and P6_3cm, and are estimated to lie about 40 and 70 meV per atom higher.", "The relaxed crystal is itself among the listed phases, one built by analogy.", "The magnetic order is undecided, since the lowest states are too close to rank with confidence.", "The band gap is indirect, from the zone-boundary point k = (0.5, 0, 0.5) to a point near k = (0, 0, 0.31). The least direct gap lies at a point near k = (0.12, 0, 0.3). Here k is in the reciprocal axes of the conventional cell.", "In r²SCAN, a gap as narrow as this crystal's is often half the real one, or less."]}, "run_times": {"relaxation_and_ground_state": ["The learned potential PET-OMat, first guess at the structure, which DFT may not use (20 atoms): 9 s on 4 vCPUs (AMD EPYC).", "r²SCAN single point, 8 runs (20 atoms, spin-polarised): from 23 s (48 k-points) to 44 s (72 k-points, light settings) on 4 vCPUs (AMD EPYC), summing to 4.2 min.", "r²SCAN single point, 21 runs (spin-polarised): from 10 s (20 atoms, 72 k-points, light settings) to 39 s (40 atoms, 72 k-points, light settings) on 16 vCPUs (AMD EPYC), summing to 8.0 min.", "r²SCAN relaxation, 3 runs (20 atoms, spin-polarised): from 10 s (48 k-points, 2 steps) to 19 s (72 k-points, 7 steps) on 16 vCPUs (AMD EPYC), summing to 48 s.", "r²SCAN single point with band energies, 3 runs (20 atoms, 160 k-points, spin-polarised): from 33 s (bands at 28 k-points) to 45 s (bands at 118 k-points) on 16 vCPUs (AMD EPYC), summing to 1.9 min.", "Together these used 3.1 vCPU-hours."]}}